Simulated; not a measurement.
{"formula": "Y8PtTe4S3", "space_group": "R-3m", "property": "optical response and colour of a metal", "method": {"name": "r²SCAN+rVV10", "program": "dft", "known_error": "In our tests on 21 metals, its reflectance near 633 nm missed the measured one by 4 percentage points in the median, but by 19 to 28 in copper, TiN and AuAl₂, and in an earlier test by 38 in VN."}, "notes": ["The spectrum is that of independent particles, without local fields or spin–orbit coupling. The free electrons' damping isn't calculated, but taken as 0.1 eV. The transitions between bands are smeared by 0.1 eV, and their lifetimes, which would smooth peaks and dips, are left out.", "A reflectance is a flat surface's at normal incidence, and the colour is that of its mirror reflection in daylight. They and ε are means over polarisations. The film is free-standing and has that mean ε, and the sunlight is AM1.5G. The sphere is far smaller than the wavelength, and a value for a range is a mean over photon energy. The dip is the lowest clear local minimum from 390 to 750 nm, and its place is only rough.", "The lowest plasmon is taken as the first energy at which ε₁ rises through zero with an ε₂ under 2, or under 5 if that zero is sharp. The strongest peak of energy loss can lie far higher. Over 8 eV ε₁ often grazes zero, so the plasmon can be many eV wide, and another zero could have counted. Its energy hasn't been tested against measurement."], "structure": {"cell": {"a": 8.234, "c": 20.821}, "sites": [["Y", "6c", 0, 0, 0.2642], ["Y", "18h", 0.1649, 0.8351, 0.0705], ["Pt", "3a", 0, 0, 0], ["Te", "3b", 0, 0, 0.5], ["Te", "9d", 0.5, 0, 0.5], ["S", "9e", 0.5, 0, 0]], "relaxed_in": "r²SCAN+rVV10", "starting_structure": "a calculated one from the Alexandria database"}, "values": {"unscreened_plasma_energy_of_free_electrons_eV": 2.25, "polarisation_of_plasmon_and_onset": "none, as they are those of the mean ε", "lowest_plasmon_eV": 16.25, "interband_onset_eV": null, "reflectance_percent": {"450 nm": 26, "550 nm": 28, "633 nm": 39, "650 nm": 40}, "permittivity_at_633_nm": {"ε1": 0.28, "ε2": 8.3}, "dip_in_reflectance": {"wavelength_nm": 410, "reflectance_percent": 24}, "interband_ε2": {"0.5 eV": 35, "0.75 eV": 28, "1 eV": 18, "1.25 eV": 14, "1.5 eV": 11, "2 eV": 7.7, "3 eV": 4.9, "5 eV": 8.3}, "colour_CIELAB": {"L*": 61, "a*": 9, "b*": 7, "C*": 11}, "sunlight_absorbed_by_an_opaque_piece_percent": 58, "daylight_through_a_10_nm_film_percent": 55, "width_of_hyperbolic_range_eV": 0.0, "absorption_of_a_small_sphere_in_water_um2_per_um3": {"400 to 700 nm": 20, "700 to 1350 nm": 11}, "mean_interband_ε2_from_800_to_2500_nm": 20}, "ground_state": {"method": "r²SCAN+rVV10", "program": "dft", "energy_above_hull_meV_per_atom": 34, "magnetic_order": "none"}, "notes_on_the_results": {"notes": ["The free electrons' plasma energy is 2.25 eV (2.2 across c and 2.3 along c). The mean ε₁ first rises through zero at 1.64 eV, but with an ε₂ of 10 that is too damped to count as a plasmon. The lowest zero that is sharp, or has little loss, is the plasmon at 16.25 eV.", "Up to 8 eV, the mean ε₂ of the transitions between bands has a local peak of 8.8 at 5.6 eV. It is already over 1 at 0.3 eV, the lowest energy that is looked at, so no onset is given. A clear window, in which it stays under 1 just above the plasmon, is looked for only where the plasmon lies under 5 eV.", "At 633 nm, by axis, ε is −0.66 + 7.3i across c and 2.2 + 10i along c.", "Between 0.5 and 5 eV, a small sphere of it in water absorbs with its most prominent peak at 2.08 eV, where its cross-section for each volume is 24 μm² per μm³ and ε is 0.03 + 5.8i for the polarisation that absorbs most. By 5 eV that cross-section has risen further, to 38. The sphere's plasmon needs ε₁ near −3.5 and a small ε₂.", "From 0.92 eV to 2.07 eV, ε₁ is negative for one polarisation and positive for another, and that is the widest of several such stretches. But to count as hyperbolic it has to be larger in size than ε₂ in both, and no such range is 0.05 eV wide. Within that stretch it comes nearest at 1.16 eV, where ε is −5.4 + 16i across c and 5.4 + 15i along c."]}, "run_times": {"this_property": ["r²SCAN+rVV10 single point with independent-particle optics (16 atoms, 196 k-points, 254 bands, k·p interpolation between the k-points): 48 s on 16 vCPUs (AMD EPYC)."]}}